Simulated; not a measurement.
{"formula": "Ga3Al2P3S3", "space_group": "Pmm2", "property": "point defect", "of": {"defect": "Mg on Ga's site", "site": ["Ga", "2h", 0.5, 0.1678, 0.492]}, "method": {"name": "r²SCAN supercell at one k-point, searched from several starting structures in PBEsol, corrected for its size, and set against HSE06's band edges", "program": "VASP 6.6.1, with our DFT code for the band edges and the permittivity, and pydefect 0.10.1 for the correction", "known_error": "Twenty-four acceptors' levels were 0.26 eV from measured ones on average, and mostly too deep; formation energies were 0.5 eV off for Schottky and Frenkel pairs, nearly all in halides, and a like calculation of neutral oxygen vacancies was 0.8 eV off."}, "notes": ["Charges from +1 to −1 were calculated, in a supercell of 66 atoms whose images lie 10.8 Å apart. There, at one mean-value k-point, away from Γ, VASP relaxed nine defect structures with PBEsol, and then, with r²SCAN, the best at each charge that the defect held. A relaxation stops, often at its first step in the second functional, once it is predicted to gain under 4 meV more in the first or 8 meV in the second, and that gain is counted. One that runs out of steps may have up to 50 meV left. The size correction (after Kumagai and Oba) uses a static permittivity of 8.6 to 10.1 by axis. Of two sites it is on the one that is lowest at a charge of −1, by 0.33 eV in PBEsol. Its other charges were started only there, and on another site its levels may differ.", "The remaining notes are on the crystal's structure and ground state.", "The gap in r²SCAN is typically 20 to 30% too narrow, by our tests."], "caution": "Some of these results are doubtful; see the notes after them.", "structure": {"cell": {"a": 3.784, "b": 11.364, "c": 5.423}, "sites": [["Ga", "1a", 0, 0, 0], ["Ga", "2h", 0.5, 0.1678, 0.492], ["Al", "2g", 0, 0.344, 0.9824], ["P", "1c", 0.5, 0, 0.7445], ["P", "2g", 0, 0.1737, 0.2393], ["S", "1b", 0, 0.5, 0.2175], ["S", "2h", 0.5, 0.3362, 0.7348]], "relaxed_in": "r²SCAN", "starting_structure": "a calculated one, made by putting other elements into a structure from the Materials Project or the Crystallography Open Database and relaxing it with the learned potential PET-OMat"}, "values": {"host_band_gap_eV": 2.67, "stable_charges": [0, -1], "transition_levels": [{"charges": "0/-1", "above_valence_band_eV": 0.14, "below_conduction_band_eV": 2.53, "kind": "shallow acceptor"}], "formation_energy_with_fermi_level_at_valence_band_top_eV": {"0": 2.39, "-1": 2.53}, "formation_energy_with_fermi_level_in_mid_gap_eV": 1.19, "growth_for_these_energies": {"favours_the_defect": "most", "chemical_potentials_from_elements_at_0_K_eV": {"Mg": -2.51, "Ga": -1.05}, "in_equilibrium_with": ["the phases into which the crystal would decompose, in its place", "elemental P", "solid Al₂S₃ from the Materials Project", "solid GaP from the Materials Project", "solid AlP from the Materials Project", "solid MgAl₂S₄ from the Materials Project"]}}, "ground_state": {"method": "r²SCAN", "program": "our DFT code", "energy_above_hull_meV_per_atom": 37, "magnetic_order": "none"}, "notes_on_the_results": {"notes": ["Aligned by the mean electrostatic potential, HSE06's valence-band top lies 0.35 eV below r²SCAN's, and its conduction-band bottom 0.11 eV above r²SCAN's, whose gap is 2.21 eV with the supercell's settings. Unless it is said below, a deep level stays put while those edges move, so its depth changes by that edge's shift.", "The level (0/−1) is shallow: no deeper state of its hole was found by a search that began in PBEsol, and a hydrogen-like model with a calculated band mass of 0.86 free-electron masses binds it by roughly 0.14 eV.", "At a charge of −1, it has 1 S at 2.39 Å and 3 P at 2.46 Å, where Ga had 1 S at 2.32 Å and 3 P at 2.34 Å.", "These energies put the crystal 37 meV per atom above its competing phases of other formulas, so it is taken as level with them, which narrows the chemical potentials' range or fixes them.", "With the Fermi level less than 0.14 eV below the conduction-band bottom its energy is below zero, so it would form until it had pushed the Fermi level back.", "Only the nearest neighbours are listed, so longer bonds may be left out. HSE06 often makes so wide a gap too narrow, by a few tenths of an eV or, in the widest, by over 2 eV, so levels may lie further from one edge or both than is given, and one just inside the true gap may be missed. The edges' error also passes into the formation energies of charged states, and of those with a shallow or localised carrier."]}, "run_times": {"this_property": ["Our DFT code, r²SCAN single point (11 atoms, 40 k-points): 10 s on 4 vCPUs (Intel Xeon).", "Our DFT code, HSE06 single point with band energies (11 atoms, 36 k-points, bands at 4 k-points): 73 s on 16 vCPUs (Intel Xeon).", "Our DFT code, r²SCAN single point with band energies (11 atoms, 96 k-points, bands at 4 k-points): 18 s on 4 vCPUs (Intel Xeon).", "Our DFT code, r²SCAN DFPT Γ-point phonons, permittivity and Born charges with their ground state (11 atoms, 64 k-points, further k-points of its own for the field's response): 59 s on 16 vCPUs (Intel Xeon).", "pydefect, finite-size charge corrections, 8 runs: 2 to 3 s each on 4 vCPUs (AMD EPYC), summing to 19 s.", "Its runs, timed or not, include those on the perfect crystal, and any on an element, but not those behind its hull of competing phases."]}}